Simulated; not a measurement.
{"material": "amorphous SiO₂/largely crystalline HfO₂ with an oxide layer of Po", "family": "dipole layers between amorphous silica and largely crystalline hafnia", "design": {"dopant": "Po", "codopant": null, "share": 50}, "added_cations_1e14_per_cm2": {"Po": 7.26}, "method": "Learned potentials made this structure. NEP89 quenched the two films, and PET-MAD relaxed them, and then, with every mass set to 25 u, melted the middle of the stack at 5000 K, held it at 3200 K for 4.5 ps, cooled it to 1400 K in 9 ps and then to 100 K, and relaxed it. r²SCAN at 500 eV (PAW, Γ point, dipole correction) then relaxed it for up to 12 steps, towards 0.12 eV/Å. Atoms tagged 0 stayed where the potentials put them, and those tagged 2 moved as one body. The undoped stacks' and crystalline oxides' values were calculated beforehand in the DFT code, with the same PAW files. A threshold shift is the vacuum step of a blank, which is the same stack with a layer of HfO₂, less this stack's.", "check_against_measurements": "This method missed its check: for six elements, differences between mean shifts were 0.32 V off, where 0.25 was allowed and predicting no change gives 0.44. That supports a large change's direction, and not its size. The other quantities are unchecked. No measured shift was compared for Po.", "limits": "There is no silicon channel, gate metal or fixed charge, and the layer was put at the interface by hand. The potentials have no explicit long-range electrostatics. PET-MAD's energies favour large dipoles more than r²SCAN's do, so it probably exaggerates differences between layers. The slab's free faces can set its gap. The melt's height is fixed by an assumed volume for each oxide, which the added thickness mostly repeats.", "note": "This is one small glass. Its step scatters from glass to glass by 0.6 to 1.2 V, depending on the layer, so only the mean of many is a prediction. A state's shares are as the DFT code divides it among the atoms, and another division would give other shares.", "zero_of_the_shifts": "The blank only adds HfO₂ to HfO₂, which should shift nothing, yet its vacuum step lies 0.26 ± 0.05 V from that of the stack with no layer, for an unknown cause. So the zero of these shifts is unsure by about that much, and those from the blank were mostly more negative than the measured ones.", "threshold_shift_of_all_cells_V": {"mean": -0.785, "standard_error": 0.059, "cells": 126, "mean_from_the_stack_with_no_layer": -0.517}, "r2SCAN": {"vacuum_step_hafnia_less_silica_eV": -0.472, "slab_gap_eV": 2.334, "highest_filled_state_shares": {"O": 0.95, "Si": 0.0, "Hf": 0.03, "Po": 0.01}, "lowest_empty_state_shares": {"O": 0.47, "Si": 0.03, "Hf": 0.01, "Po": 0.48}, "threshold_shift_V": -0.554, "largest_force_left_eV_per_angstrom": 0.848, "dopants": {"Po": {"effective_coordination_number": 4.04, "oxygen_bond_angstrom": 2.116, "share_of_its_oxygens_on_Si": 0.43, "share_of_its_oxygens_on_Hf": 0.53}}, "Si_O_Si_bridges": 39, "oxygens_on_one_Si": 18, "O_O_bonds": 0}, "structure_from_the_learned_potentials": {"cell_angstrom": [10.5, 10.5, 30.0], "elements": "O Si O Si O O O O O O Si O Si O O O O Si O Si O O O Si O O Si O O O O Si Si Si O O Si O Si O O O O O O O Si Si Si O Si O Si Si O Si O O O O Si O Si Si O O O O O O Si O O Hf O O O O O O O Hf O O Hf O O Hf Hf Hf Hf O O O O O Hf O O O O O Hf O Hf Hf Hf O Hf O Hf Hf O O O Hf O Hf Hf O O O O Hf O O O O O O Hf O O Hf O O Hf O O Hf Hf O O O O Po O O Po O Po Po Po O O O O Po O Po O O O O O O Po O", "tags": "100011000101101101011011100110011111000111001110001001111000010000000100112112122211122211122211212112212121122112112112212212222112221121122211111111111111111111111111", "positions_angstrom": [[0.712, 0.505, 10.351], [8.499, 0.38, 6.644], [6.005, 5.307, 8.237], [9.253, 5.872, 7.179], [5.244, 7.615, 17.78], [6.97, 3.645, 10.089], [2.183, 1.842, 8.425], [8.112, 10.235, 8.088], [0.698, 2.908, 6.505], [8.57, 1.842, 11.314], [9.8, 2.844, 7.352], [10.241, 2.661, 18.638], [0.963, 1.798, 9.49], [5.594, 0.103, 7.618], [4.413, 10.424, 13.047], [2.318, 1.324, 13.884], [1.512, 9.627, 8.094], [6.867, 8.218, 10.973], [10.091, 1.973, 8.688], [9.647, 7.185, 9.986], [3.344, 1.668, 11.469], [7.318, 10.379, 5.632], [6.501, 1.072, 9.911], [0.467, 4.41, 15.821], [10.322, 5.792, 10.506], [7.854, 5.862, 6.347], [1.434, 7.113, 6.33], [0.728, 2.828, 15.498], [3.003, 8.22, 10.019], [1.994, 0.681, 6.065], [9.397, 4.352, 7.718], [0.589, 9.682, 11.255], [0.823, 1.65, 14.426], [8.261, 5.861, 15.208], [0.226, 8.404, 10.281], [6.457, 9.026, 9.64], [5.011, 2.874, 6.43], [5.503, 6.865, 6.129], [4.252, 7.87, 6.137], [4.272, 6.886, 15.478], [5.815, 7.003, 11.049], [9.856, 9.76, 12.303], [9.069, 6.907, 8.443], [4.816, 9.271, 5.421], [8.335, 7.571, 10.847], [9.132, 7.17, 14.9], [3.05, 3.164, 10.92], [2.5, 8.381, 8.486], [2.096, 2.129, 6.821], [8.59, 2.023, 6.622], [5.318, 6.397, 16.688], [5.71, 4.23, 5.848], [5.738, 3.947, 9.113], [2.977, 0.526, 12.614], [6.245, 2.455, 12.305], [7.06, 2.226, 10.901], [1.47, 3.099, 10.357], [1.685, 7.072, 7.95], [0.053, 6.23, 6.212], [9.991, 10.393, 6.338], [1.025, 9.971, 6.564], [9.342, 4.777, 15.882], [6.66, 10.376, 8.8], [6.28, 5.552, 6.636], [3.852, 8.416, 7.604], [5.303, 1.534, 5.548], [3.381, 3.003, 6.395], [5.571, 2.79, 7.974], [1.128, 8.597, 5.735], [10.49, 0.333, 14.874], [5.718, 0.02, 5.995], [2.946, 6.941, 5.644], [9.813, 5.014, 19.07], [10.034, 1.503, 20.368], [6.435, 9.173, 22.759], [8.147, 2.546, 20.167], [8.15, 9.692, 15.429], [6.432, 3.927, 22.76], [4.915, 7.726, 20.496], [8.185, 3.6, 24.571], [8.185, 8.852, 24.572], [4.683, 5.041, 23.054], [10.0, 0.174, 18.897], [1.986, 9.838, 12.11], [1.296, 4.05, 19.074], [9.934, 9.175, 22.755], [1.191, 1.158, 24.519], [8.183, 10.29, 23.046], [2.56, 6.819, 14.391], [2.959, 1.421, 20.348], [10.143, 8.841, 15.46], [9.937, 1.2, 22.564], [4.685, 1.158, 24.518], [2.931, 3.928, 22.761], [10.402, 2.137, 13.134], [1.174, 5.554, 20.797], [4.685, 10.288, 23.046], [4.623, 10.47, 20.831], [1.182, 3.598, 24.579], [8.186, 0.154, 20.88], [6.126, 2.324, 18.429], [6.434, 6.451, 22.569], [2.933, 7.704, 24.15], [8.153, 5.272, 21.08], [2.933, 2.452, 24.146], [4.699, 3.902, 18.957], [9.934, 2.454, 24.147], [2.621, 8.049, 19.33], [1.181, 9.473, 18.934], [1.18, 8.852, 24.573], [1.184, 5.039, 23.053], [9.687, 6.427, 20.475], [1.248, 0.061, 20.825], [2.936, 1.205, 22.558], [4.732, 2.509, 20.586], [3.133, 6.502, 20.477], [4.68, 3.598, 24.574], [6.589, 6.437, 20.427], [4.524, 9.098, 19.104], [9.937, 3.924, 22.76], [8.177, 1.162, 24.516], [3.047, 5.212, 19.03], [1.19, 6.411, 24.522], [1.183, 10.291, 23.045], [8.02, 7.965, 21.088], [2.938, 6.454, 22.566], [2.932, 9.179, 22.764], [9.934, 6.45, 22.569], [8.186, 6.41, 24.524], [3.847, 7.758, 12.956], [6.332, 1.282, 20.249], [6.432, 1.201, 22.56], [4.685, 8.848, 24.572], [6.435, 7.702, 24.151], [2.933, 2.74, 18.761], [7.532, 2.05, 14.928], [9.934, 7.707, 24.148], [4.757, 5.223, 20.88], [5.45, 10.468, 15.54], [6.432, 2.453, 24.144], [8.186, 5.04, 23.051], [4.684, 6.408, 24.528], [2.99, 0.0, 18.762], [1.247, 2.641, 20.683], [1.713, 6.61, 12.432], [7.136, 0.697, 16.398], [6.792, 9.172, 12.319], [2.658, 4.257, 12.073], [8.78, 0.841, 13.148], [7.737, 5.053, 13.838], [5.467, 8.982, 13.985], [3.82, 6.635, 11.243], [6.02, 3.874, 13.863], [1.209, 4.755, 17.159], [8.032, 6.945, 18.939], [0.27, 8.803, 17.246], [4.889, 5.166, 12.911], [8.286, 3.7, 18.457], [10.376, 8.224, 19.916], [8.393, 9.038, 19.368], [1.468, 8.27, 14.83], [6.59, 4.804, 19.178], [1.186, 5.236, 14.558], [6.875, 6.216, 16.019], [4.911, 4.903, 17.127], [6.297, 10.153, 18.896], [0.64, 4.905, 12.223], [4.272, 3.83, 10.0]]}, "structure_after_r2SCAN": {"cell_angstrom": [10.5, 10.5, 30.0], "elements": "O Si O Si O O O O O O Si O Si O O O O Si O Si O O O Si O O Si O O O O Si Si Si O O Si O Si O O O O O O O Si Si Si O Si O Si Si O Si O O O O Si O Si Si O O O O O O Si O O Hf O O O O O O O Hf O O Hf O O Hf Hf Hf Hf O O O O O Hf O O O O O Hf O Hf Hf Hf O Hf O Hf Hf O O O Hf O Hf Hf O O O O Hf O O O O O O Hf O O Hf O O Hf O O Hf Hf O O O O Po O O Po O Po Po Po O O O O Po O Po O O O O O O Po O", "tags": "100011000101101101011011100110011111000111001110001001111000010000000100112112122211122211122211212112212121122112112112212212222112221121122211111111111111111111111111", "positions_angstrom": [[0.666, 0.524, 10.42], [8.499, 0.38, 6.644], [6.005, 5.307, 8.237], [9.253, 5.872, 7.179], [5.566, 7.167, 17.777], [6.981, 3.649, 10.063], [2.183, 1.842, 8.425], [8.112, 10.235, 8.088], [0.698, 2.908, 6.505], [8.596, 1.864, 11.24], [9.8, 2.844, 7.352], [10.425, 2.509, 18.16], [0.96, 1.78, 9.504], [5.594, 0.103, 7.618], [4.552, 10.452, 13.145], [2.326, 1.191, 13.867], [1.512, 9.627, 8.094], [6.931, 8.258, 10.922], [10.091, 1.973, 8.688], [9.704, 7.213, 9.963], [3.426, 1.66, 11.49], [7.318, 10.379, 5.632], [6.5, 1.063, 9.905], [0.588, 4.494, 15.575], [10.37, 5.825, 10.46], [7.854, 5.862, 6.347], [1.434, 7.113, 6.33], [0.882, 2.914, 15.333], [3.049, 8.191, 9.989], [1.994, 0.681, 6.065], [9.397, 4.352, 7.718], [0.695, 9.664, 11.302], [0.85, 1.648, 14.354], [8.359, 5.82, 14.84], [0.284, 8.434, 10.284], [6.441, 8.991, 9.571], [5.011, 2.874, 6.43], [5.503, 6.865, 6.129], [4.252, 7.87, 6.137], [4.403, 7.051, 15.438], [5.938, 7.012, 11.103], [10.109, 9.69, 12.538], [9.069, 6.907, 8.443], [4.816, 9.271, 5.421], [8.416, 7.658, 10.821], [9.228, 7.063, 14.325], [3.088, 3.133, 10.917], [2.5, 8.381, 8.486], [2.096, 2.129, 6.821], [8.59, 2.023, 6.622], [5.513, 6.275, 16.396], [5.71, 4.23, 5.848], [5.738, 3.947, 9.113], [3.123, 0.474, 12.622], [6.256, 2.462, 12.269], [7.081, 2.232, 10.874], [1.505, 3.07, 10.361], [1.685, 7.072, 7.95], [0.053, 6.23, 6.212], [9.991, 10.393, 6.338], [1.025, 9.971, 6.564], [9.454, 4.807, 15.592], [6.66, 10.376, 8.8], [6.28, 5.552, 6.636], [3.852, 8.416, 7.604], [5.303, 1.534, 5.548], [3.381, 3.003, 6.395], [5.571, 2.79, 7.974], [1.128, 8.597, 5.735], [10.396, 0.439, 14.914], [5.718, 0.02, 5.995], [2.946, 6.941, 5.644], [9.973, 4.802, 18.684], [10.183, 1.324, 19.867], [6.574, 8.994, 22.237], [8.256, 2.36, 19.614], [7.945, 9.577, 14.698], [6.571, 3.747, 22.238], [4.965, 7.622, 20.203], [8.324, 3.421, 24.049], [8.323, 8.672, 24.05], [4.821, 4.861, 22.532], [10.134, 0.014, 18.391], [2.18, 9.807, 11.986], [1.454, 3.905, 18.662], [10.072, 8.995, 22.234], [1.33, 0.979, 23.997], [8.322, 10.11, 22.524], [2.758, 6.895, 14.23], [3.087, 1.254, 19.834], [10.13, 8.825, 14.91], [10.075, 1.02, 22.043], [4.824, 0.979, 23.996], [3.07, 3.748, 22.239], [10.468, 2.15, 13.052], [1.347, 5.394, 20.278], [4.824, 10.109, 22.525], [4.755, 10.325, 20.335], [1.321, 3.419, 24.057], [8.349, -0.034, 20.357], [6.336, 1.998, 17.702], [6.573, 6.271, 22.047], [3.072, 7.525, 23.629], [8.238, 5.122, 20.538], [3.072, 2.272, 23.624], [4.805, 3.767, 18.443], [10.073, 2.274, 23.625], [2.762, 7.88, 18.777], [1.284, 9.303, 18.361], [1.318, 8.672, 24.051], [1.322, 4.86, 22.532], [9.802, 6.283, 19.995], [1.394, -0.116, 20.26], [3.075, 1.025, 22.037], [4.956, 2.329, 19.944], [3.274, 6.353, 19.983], [4.818, 3.419, 24.053], [6.677, 6.296, 19.859], [4.631, 8.938, 18.762], [10.076, 3.744, 22.238], [8.316, 0.982, 23.994], [3.254, 5.058, 18.505], [1.329, 6.232, 24.001], [1.321, 10.111, 22.524], [8.126, 7.796, 20.53], [3.077, 6.275, 22.044], [3.071, 8.999, 22.242], [10.072, 6.271, 22.047], [8.324, 6.231, 24.002], [3.989, 7.79, 12.859], [6.539, 1.043, 19.818], [6.571, 1.022, 22.038], [4.824, 8.669, 24.05], [6.574, 7.523, 23.629], [3.062, 2.584, 18.254], [7.622, 2.025, 14.858], [10.073, 7.527, 23.626], [4.904, 5.061, 20.334], [5.552, 10.449, 15.626], [6.571, 2.274, 23.622], [8.324, 4.861, 22.529], [4.823, 6.228, 24.006], [3.122, -0.166, 18.262], [1.412, 2.47, 20.228], [1.84, 6.622, 12.267], [7.294, 0.69, 16.383], [6.906, 9.328, 12.17], [2.718, 4.243, 12.047], [8.839, 0.9, 13.093], [7.734, 4.866, 13.633], [5.871, 9.088, 13.995], [3.907, 6.682, 11.196], [5.993, 3.826, 13.873], [1.326, 4.89, 16.888], [8.284, 6.718, 18.421], [0.108, 8.661, 16.746], [4.872, 5.186, 13.043], [8.501, 3.607, 18.013], [10.545, 8.062, 19.4], [8.581, 8.807, 18.812], [1.508, 8.27, 14.537], [6.706, 4.594, 18.615], [1.306, 5.307, 14.335], [7.032, 6.314, 15.669], [5.137, 4.688, 16.481], [6.448, 9.922, 18.453], [0.763, 4.946, 12.157], [4.293, 3.825, 9.993]]}, "run_times": ["melt and quench of 2 cells with the learned potential PET-MAD, 64 runs (168 atoms): 2,073 to 5,626 s each on 4 vCPUs (AMD EPYC, Intel Xeon).", "r²SCAN relaxation, 128 runs (168 atoms): 518 to 2,267 s each on 16 vCPUs (AMD EPYC, Intel Xeon).", "HSE06 single point, 4 runs (168 atoms): 678 to 897 s each on 16 vCPUs (AMD EPYC)."]}